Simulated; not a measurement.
{"material": "Zr on c-BN(110)", "family": "contacts to nitride semiconductors", "design": {"semiconductor": "c-BN", "face": "(110)", "contact": "Zr"}, "name": "Zr on c-BN(110)", "semiconductor": "c-BN", "semiconductor_face": "(110)", "contact": "Zr", "contact_structure": "hcp", "contact_space_group": "P6_3/mmc", "spin": "none, so any magnetic order is left out", "terminating_element": null, "segregated_element": null, "method": "Periodic cells of alternating semiconductor and contact, each with two interfaces and its own orientation of the contact, which takes the strain. The learned potential PET-MAD chose each cell's endings and arrangement. Our DFT code then relaxed all but the semiconductor's middle in r²SCAN (PAW, 480 eV). A barrier joins r²SCAN's Fermi level to the bulk's HSE06 band edges through the electrostatic potential in that middle, with spin–orbit coupling in the valence edge. It and the interface energy are means of the cell's two interfaces. The interface energy is against the bulk semiconductor and the strained contact, whose strain energy is the learned potential's, at the chemical potentials given, which are in the middle of any range that is left free, and against the pure element for any added atoms. That with no reservoir has each cell at the potentials that favour it least, of those that the two crystals allow. A relaxation has settled once its forces are under 0.12 eV/Å and the next step promises under 0.03 eV, or once they are under 0.35 eV/Å and two steps have gained under 0.03 eV.", "check_against_measurements": {"summary": "This method failed its comparison with measurements on such contacts. Against published electron barriers of 13 contacts on GaN and AlN, it was 1.16 eV off (root mean square), though studies of n-type and p-type layers differ by more than that among themselves. Within one study, the difference between two contacts was 1.00 eV off, which is worse than the 0.42 eV of predicting none. AlGaN₂, BN, most compounds and interface energies are unchecked. That comparison came before the search was made to favour stoichiometric faces, and a rerun of most of its cases was still worse than predicting none. The calculated gaps of GaN and AlN are 3.15 and 5.61 eV, against a measured 3.43 (Liu et al., MRS Proceedings) and 6.02 (Physical Review B 82, 075208, 2010). So these values are this method's, and aren't known to be a real contact's.", "properties": {}}, "notes": ["with one cell, the barrier is that of the arrangement found, and another search could give a different one", "every interface is clean and at 0 K; the search lets the outer 3 to 4 Å of each crystal mix, which for a reactive metal can take up most or all of the contact, as that may be only 11 Å thick", "the search is short and can miss the lowest arrangement, and the barriers have no image lowering or band bending", "the k-mesh is shifted to leave out the zone's centre, so states at a band's very edge aren't sampled; a negative barrier means that the Fermi level lies in the band, and its size is rough", "VASP supplied the band edges' small steps from the k-mesh to the true extrema, and the spin–orbit shift", "in choosing the cells, any more or less N than a stoichiometric face has was priced at whichever end of the semiconductor's range of chemical potentials favours it least"], "caution": "Some of these results are doubtful; see the notes after them.", "electron_barrier_eV": 4.0, "hole_barrier_eV": 1.78, "hse06_band_gap_eV": 5.78, "interface_energy_J_per_m2": 0.74, "interface_energy_with_no_reservoir_J_per_m2": 1.88, "values_are": "means over the cells", "cells_without_a_result": 0, "barrier_standard_error_eV": 0.27, "barrier_standard_error_is": "from the 0.27 eV by which such a contact's cells usually scatter", "chemical_potentials_against_the_elements_eV": {"B": -1.32, "N": -1.32, "Zr": 0.0}, "cells": [{"contact_face": "(10-11)", "contact_strains_percent": [3.5, -6.3], "area_angstrom2": 36.9, "formula": "B48N52Zr24", "electron_barrier_eV": 4.0, "hole_barrier_eV": 1.78, "interface_energy_J_per_m2": 0.74, "k_mesh": [4, 4, 1], "largest_force_eV_per_angstrom": 0.306, "relaxation_settled": true, "thickest_mixed_layer_angstrom": 0.0, "contact_atoms": 24, "contact_atoms_over_3.6_angstrom_from_the_semiconductors": 16, "structure_from_the_learned_potential": {"lattice_angstrom": [[5.11, 3.613, 0.0], [-5.11, 3.613, 0.0], [-4.201, -0.253, 31.614]], "species": ["Zr", "Zr", "Zr", "Zr", "Zr", "Zr", "Zr", "Zr", "N", "N", "N", "N", "B", "B", "B", "B", "N", "N", "B", "B", "N", "N", "B", "B", "N", "N", "N", "B", "B", "N", "B", "B", "B", "N", "N", "N", "B", "N", "N", "N", "N", "N", "B", "B", "B", "B", "N", "N", "N", "N", "B", "B", "B", "B", "N", "N", "N", "N", "B", "B", "B", "B", "N", "N", "N", "N", "B", "B", "B", "B", "N", "N", "N", "N", "B", "B", "B", "B", "N", "N", "N", "N", "B", "B", "B", "B", "B", "B", "N", "N", "N", "N", "B", "B", "N", "N", "N", "N", "B", "B", "B", "B", "B", "B", "N", "N", "N", "N", "Zr", "Zr", "Zr", "Zr", "Zr", "Zr", "Zr", "Zr", "Zr", "Zr", "Zr", "Zr", "Zr", "Zr", "Zr", "Zr"], "cartesian_positions_angstrom": [[-2.628, 3.186, -12.836], [2.839, 2.792, -12.809], [-0.032, 1.318, -12.394], [0.19, 4.492, -12.194], [2.597, 4.948, -10.224], [-2.6, 5.036, -10.214], [0.012, 6.672, -9.126], [0.0, 3.113, -9.112], [-1.328, 4.632, -8.363], [-1.319, 1.001, -8.363], [1.332, 4.626, -8.354], [1.325, 0.996, -8.354], [2.558, 3.756, -8.191], [-2.551, 3.766, -8.192], [-1.263, 1.815, -7.022], [-1.268, 5.432, -7.013], [2.551, 2.736, -7.017], [-2.551, 2.748, -7.016], [1.274, 5.432, -7.012], [1.266, 1.809, -7.015], [0.001, 6.266, -6.967], [0.005, 2.654, -6.967], [0.001, -0.005, -5.76], [-0.003, 3.605, -5.758], [-1.289, 0.898, -5.751], [1.288, 4.501, -5.748], [-1.284, 4.517, -5.742], [-2.549, 3.627, -5.72], [2.56, 3.616, -5.725], [1.288, 0.899, -5.744], [-1.271, 1.805, -4.468], [1.275, 5.412, -4.468], [-1.275, 5.424, -4.462], [-2.557, 2.703, -4.471], [0.002, 2.714, -4.461], [0.003, 6.325, -4.463], [1.277, 1.807, -4.463], [2.554, 2.709, -4.466], [1.278, 4.517, -3.194], [-1.278, 4.517, -3.194], [-1.278, 0.903, -3.194], [1.278, 0.903, -3.194], [-2.555, 3.613, -3.194], [0.0, 0.0, -3.194], [0.0, 3.613, -3.194], [2.555, 3.613, -3.194], [-2.555, 2.71, -1.916], [0.0, 6.323, -1.916], [0.0, 2.71, -1.916], [2.555, 2.71, -1.916], [-1.278, 5.42, -1.916], [1.278, 1.807, -1.916], [1.278, 5.42, -1.916], [-1.278, 1.807, -1.916], [-1.278, 4.517, -0.639], [1.278, 0.903, -0.639], [1.278, 4.517, -0.639], [-1.278, 0.903, -0.639], [-5.11, 3.613, -0.639], [2.555, 3.613, -0.639], [-2.555, 3.613, -0.639], [0.0, 3.613, -0.639], [0.0, 6.323, 0.639], [2.555, 2.71, 0.639], [-2.555, 2.71, 0.639], [0.0, 2.71, 0.639], [1.278, 1.807, 0.639], [-1.278, 1.807, 0.639], [-1.278, 5.42, 0.639], [1.278, 5.42, 0.639], [1.278, 0.903, 1.916], [-1.278, 0.903, 1.916], [-1.278, 4.517, 1.916], [1.278, 4.517, 1.916], [2.555, 3.613, 1.916], [0.0, 3.613, 1.916], [-5.11, 3.613, 1.916], [-2.555, 3.613, 1.916], [2.555, 2.71, 3.194], [0.0, 2.71, 3.194], [0.0, 6.323, 3.194], [-2.555, 2.71, 3.194], [-1.278, 1.807, 3.194], [1.278, 5.42, 3.194], [1.278, 1.807, 3.194], [-1.278, 5.42, 3.194], [0.009, 3.627, 4.452], [-0.004, 0.014, 4.449], [-1.263, 4.512, 4.468], [-1.27, 0.909, 4.475], [1.277, 4.519, 4.473], [1.266, 0.9, 4.47], [2.561, 3.61, 4.483], [-2.551, 3.611, 4.487], [2.556, 2.657, 5.691], [-2.554, 2.663, 5.704], [-0.003, 6.362, 5.743], [0.003, 2.753, 5.752], [-1.286, 5.429, 5.736], [1.286, 5.436, 5.745], [1.286, 1.816, 5.744], [-1.284, 1.824, 5.748], [-0.005, 3.774, 6.925], [0.001, 0.143, 6.923], [-1.235, 4.627, 7.082], [1.228, 4.629, 7.093], [1.225, 1.013, 7.088], [-1.229, 1.009, 7.09], [2.545, 3.085, 7.84], [-2.547, 3.098, 7.861], [-0.01, 5.041, 8.944], [0.002, 1.345, 8.951], [-2.646, 5.025, 10.973], [2.674, 4.68, 11.085], [-0.111, 3.289, 11.513], [0.164, 6.539, 11.628], [-2.398, 3.175, 13.654], [0.125, 1.35, 13.938], [0.535, 4.592, 14.159], [3.021, 2.741, 13.771], [0.509, 6.69, 16.593], [2.988, 4.822, 16.201], [-1.675, 4.45, 16.427], [0.841, 2.605, 16.693]]}, "structure_relaxed_in_r2scan": {"lattice_angstrom": [[5.11, 3.613, 0.0], [-5.11, 3.613, 0.0], [-3.779, -0.179, 31.306]], "species": ["Zr", "Zr", "Zr", "Zr", "Zr", "Zr", "Zr", "Zr", "N", "N", "N", "N", "B", "B", "B", "B", "N", "N", "B", "B", "N", "N", "B", "B", "N", "N", "N", "B", "B", "N", "B", "B", "B", "N", "N", "N", "B", "N", "N", "N", "N", "N", "B", "B", "B", "B", "N", "N", "N", "N", "B", "B", "B", "B", "N", "N", "N", "N", "B", "B", "B", "B", "N", "N", "N", "N", "B", "B", "B", "B", "N", "N", "N", "N", "B", "B", "B", "B", "N", "N", "N", "N", "B", "B", "B", "B", "B", "B", "N", "N", "N", "N", "B", "B", "N", "N", "N", "N", "B", "B", "B", "B", "B", "B", "N", "N", "N", "N", "Zr", "Zr", "Zr", "Zr", "Zr", "Zr", "Zr", "Zr", "Zr", "Zr", "Zr", "Zr", "Zr", "Zr", "Zr", "Zr"], "cartesian_positions_angstrom": [[-2.625, 3.219, -12.713], [2.863, 2.635, -12.705], [-0.042, 1.242, -12.527], [0.299, 4.386, -12.301], [2.608, 4.854, -10.237], [-2.62, 5.158, -10.174], [0.035, 6.68, -9.101], [-0.02, 3.123, -9.079], [-1.326, 4.635, -8.364], [-1.32, 1.018, -8.375], [1.333, 4.657, -8.373], [1.335, 0.999, -8.356], [2.553, 3.704, -8.224], [-2.546, 3.766, -8.163], [-1.262, 1.815, -7.024], [-1.264, 5.445, -7.004], [2.561, 2.735, -7.012], [-2.553, 2.744, -7.016], [1.268, 5.431, -7.018], [1.276, 1.821, -7.001], [0.002, 6.279, -6.972], [0.01, 2.662, -6.972], [0.001, 0.004, -5.764], [0.006, 3.614, -5.762], [-1.288, 0.893, -5.752], [1.287, 4.509, -5.746], [-1.282, 4.513, -5.747], [-2.554, 3.631, -5.722], [2.553, 3.621, -5.732], [1.285, 0.898, -5.74], [-1.274, 1.805, -4.475], [1.273, 5.428, -4.476], [-1.271, 5.418, -4.464], [-2.552, 2.711, -4.469], [0.004, 2.71, -4.47], [-0.006, 6.33, -4.471], [1.274, 1.804, -4.467], [2.555, 2.698, -4.47], [1.278, 4.517, -3.194], [-1.278, 4.517, -3.194], [-1.278, 0.903, -3.194], [1.278, 0.903, -3.194], [-2.555, 3.613, -3.194], [0.0, 0.0, -3.194], [0.0, 3.613, -3.194], [2.555, 3.613, -3.194], [-2.555, 2.71, -1.916], [0.0, 6.323, -1.916], [0.0, 2.71, -1.916], [2.555, 2.71, -1.916], [-1.278, 5.42, -1.916], [1.278, 1.807, -1.916], [1.278, 5.42, -1.916], [-1.278, 1.807, -1.916], [-1.278, 4.517, -0.639], [1.278, 0.903, -0.639], [1.278, 4.517, -0.639], [-1.278, 0.903, -0.639], [-5.11, 3.613, -0.639], [2.555, 3.613, -0.639], [-2.555, 3.613, -0.639], [0.0, 3.613, -0.639], [0.0, 6.323, 0.639], [2.555, 2.71, 0.639], [-2.555, 2.71, 0.639], [0.0, 2.71, 0.639], [1.278, 1.807, 0.639], [-1.278, 1.807, 0.639], [-1.278, 5.42, 0.639], [1.278, 5.42, 0.639], [1.278, 0.903, 1.916], [-1.278, 0.903, 1.916], [-1.278, 4.517, 1.916], [1.278, 4.517, 1.916], [2.555, 3.613, 1.916], [0.0, 3.613, 1.916], [-5.11, 3.613, 1.916], [-2.555, 3.613, 1.916], [2.555, 2.71, 3.194], [0.0, 2.71, 3.194], [0.0, 6.323, 3.194], [-2.555, 2.71, 3.194], [-1.278, 1.807, 3.194], [1.278, 5.42, 3.194], [1.278, 1.807, 3.194], [-1.278, 5.42, 3.194], [0.004, 3.631, 4.446], [-0.003, 0.018, 4.456], [-1.262, 4.512, 4.47], [-1.267, 0.908, 4.475], [1.275, 4.515, 4.47], [1.273, 0.897, 4.473], [2.564, 3.615, 4.485], [-2.546, 3.611, 4.49], [2.563, 2.658, 5.694], [-2.554, 2.67, 5.717], [0.007, 6.354, 5.736], [0.006, 2.748, 5.75], [-1.278, 5.436, 5.724], [1.294, 5.443, 5.733], [1.291, 1.813, 5.749], [-1.288, 1.824, 5.752], [-0.011, 3.778, 6.876], [0.0, 0.096, 6.944], [-1.225, 4.622, 7.084], [1.213, 4.612, 7.094], [1.227, 1.034, 7.107], [-1.24, 1.022, 7.101], [2.507, 3.079, 7.801], [-2.51, 3.101, 7.859], [-0.037, 5.207, 8.902], [-0.014, 1.159, 8.982], [-2.738, 4.965, 11.029], [2.639, 4.486, 11.283], [-0.316, 3.234, 11.16], [0.195, 6.289, 11.644], [-2.353, 3.138, 13.56], [0.172, 1.342, 13.54], [0.696, 4.399, 14.004], [3.225, 2.613, 13.937], [0.741, 6.682, 16.156], [3.255, 4.882, 16.006], [-1.29, 4.374, 16.464], [1.22, 2.476, 16.452]]}}], "notes_on_the_results": {"notes": ["in cell 1 the two interfaces together hold much more N than the semiconductor's formula gives, as the search could add and remove atoms; a real contact with less N to draw on could have another barrier", "the search could add or remove atoms at the chemical potentials given, as if from a reservoir, and the interface energy includes what that gained; had the two crystals been their only source, with pure elements left over, the same cells would give 1.88 J/m², or less if those elements reacted in turn"]}, "run_times": ["structure search with the learned potential PET-MAD (124 atoms): 832 s on 16 vCPUs (AMD EPYC).", "r²SCAN relaxation in our DFT code (124 atoms): 169 s on 16 vCPUs (Intel Xeon).", "r²SCAN single point in our DFT code (124 atoms): 139 s on 16 vCPUs (AMD EPYC)."]}